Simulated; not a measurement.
{"formula": "SrRhRuO6", "space_group": "P312", "property": "band gap", "method": {"name": "HSE06, without phonons or spin–orbit coupling", "program": "our DFT code", "known_error": "In our one test on a magnet of a 4d or 5d metal HSE06's gap was about 2 eV wider than the measured one, and in 44 magnetic insulators of 3d metals it missed by 0.7 eV on average."}, "notes": ["Whether the gap is direct is judged in the zone of the magnetic cell, which is twice as large as the crystal's primitive cell and folds its bands.", "The remaining notes are on the crystal's structure and ground state.", "The ground state leaves out spin–orbit coupling, which is strong on Rh and Ru, and can change or remove the moments, and with them the order and any gap.", "r²SCAN can choose the wrong magnetic order, or give one to a crystal that really has none."], "caution": "Some of these results are doubtful; see the notes after them.", "structure": {"cell": {"a": 5.214, "c": 5.233}, "sites": [["Sr", "1a", 0, 0, 0], ["Rh", "1d", "1/3", "2/3", 0.5], ["Ru", "1f", "2/3", "1/3", 0.5], ["O", "6l", 0.3868, 0.0049, 0.2975]], "relaxed_in": "r²SCAN", "starting_structure": "a calculated one from the Alexandria database"}, "values": {"band_gap_eV": 1.11, "gap_type": "indirect", "least_direct_gap_eV": 1.29}, "ground_state": {"method": "r²SCAN", "program": "our DFT code", "energy_above_hull_meV_per_atom": 28, "band_gap_eV": 0.16, "magnetic_order": "antiferromagnetic"}, "repeats": [{"of": "relaxation and ground state", "report": ["VASP relaxed SrRhRuO₆ again in r²SCAN, from our DFT code's structure but with its own starting spins, with VASP's own PAW files and energies of the elements. Our DFT code's values are in brackets.", "It has space group P312, with a = 5.214 Å (5.214 Å), c = 5.235 Å (5.233 Å), and no atom shifted by more than 0.001 Å within the cell.", "Formation energy: −1.509 eV per atom (−1.497).", "Volume: 13.69 Å³ per atom (13.69).", "Gap in HSE06: 1.13 eV (1.11).", "Gap in r²SCAN: 0.17 eV (0.16).", "Net moment: 0.00 μB per formula unit (0.00).", "Largest site moment: 1.16 μB (1.15).", "Magnetism: undecided, since the lowest states are too close to rank with confidence. One has a net moment of 1.0 μB per formula unit, and the results here are for another, which is antiferromagnetic, with no net moment. Spins are opposed in all of the Rh–Ru pairs at 3.01 Å. The moments within atomic spheres, whose radii are about 0.4 of each atom's shortest bond and so grow with it, are Rh ±0.58, Ru ±1.16 μB.", "This is the lowest state found from nine collinear starts. On the structure relaxed from parallel spins, rougher runs with fewer k-points give the states these energies in meV per Rh or Ru atom, by the share of pairs that are opposed: this order (all of Rh–Ru at 3.01 Å, none of Rh–Rh at 5.21 Å, none of Ru–Ru at 5.21 Å, all of Rh–Rh at 5.24 Å and all of Ru–Ru at 5.24 Å), −2.5; Rh opposed to Ru (all of Rh–Ru at 3.01 Å, none of Rh–Rh at 5.21 Å, none of Ru–Ru at 5.21 Å, none of Rh–Rh at 5.24 Å and none of Ru–Ru at 5.24 Å), 0; 2/3 of Ru–Ru at 5.21 Å and all at 5.24 Å (no moment on Rh and 0.8 μB on Ru), +53. With the full k-points, and relaxed only where that promised a gain, this state lies 2.6 meV per Rh or Ru atom below the state that parallel spins led to. Relaxing this order promised next to no gain, so its structure is the one to which the parallel start relaxed. Some spins of a parallel start turned over by themselves, so there is no relaxed parallel state to compare with. The gap depends on the order: in r²SCAN and on the same k-points, the other state, with a net moment of 1.0 μB per formula unit, has no gap. The list leaves out further states, from +57 up."], "run_times": {"this_calculation": ["The learned potential PET-OMat, finite-difference Hessian to precondition DFT's relaxation, 2 runs: 9 s (18 atoms) and 11 s (9 atoms) on 4 vCPUs (Intel Xeon)."]}}], "notes_on_the_results": {"notes": ["HSE06 can hold up moments and open a false gap in a compound of a 4d or 5d metal that is really a metal, as many ruthenates and molybdates are."]}, "run_times": {"this_property": ["Our DFT code, HSE06 single point with band energies (18 atoms, 32 k-points, bands at 3 k-points, spin-polarised): 74 s on 16 vCPUs (AMD EPYC)."]}}